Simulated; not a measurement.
{"series": "A free film of a compound in the phase tetragonal (P4₂/nmc) with (101) faces, 6 layers of cations thick, at its crystal's own lattice, bare, doped with 1 × (2 Al for the host's cation and 1 O vacancy) in the cell", "what_changes": "the compound", "about": "These values are gathered from the members' own records, and the series may have further members that aren't given here. A pair of members is compared in the methods that have both. The methods disagree on it if two put it in opposite orders, each by more than any stated margin, and it's otherwise too close to tell if one is within that margin. Signs are counted likewise. A percentage is null where the mean size is within the margin. Agreement between methods doesn't show that they're right.", "quantities": [{"quantity": "the segregation energy from the middle to the top layer, in eV for each atom of the first-named dopant", "methods_and_checks": ["Single points, in VASP unless another code is named, on r²SCAN+rVV10 structures that the learned potential PET-MAD searched, at 0 K with static nuclei. One-shot HSE06 is HSE06's energy and levels on r²SCAN+rVV10's orbitals, without self-consistency. Each member is in the lowest form that was found to keep its phase and its dopants' depth, and their sites in those needn't be alike. r²SCAN+rVV10's segregation energies, against 4 estimated from annealed surfaces (Y in ZrO2 and Al2O3, Ca in MgO and Mg in Al2O3): 143% off on average (our mark is 50%), and 3 are too large in size; 4 of 4 have the right sign. This missed our marks. Their trends across dopants, and the solution energies, are unchecked. A search with twice the effort, from another seed, found a lower form, by over 0.05 eV a cell, in 3 of 35 of the dopants' depths that keep their phase. The largest gain was 1.05 eV a cell, or 70% of their mean solution energy."], "members": [{"member": "HfO2", "note": "Its record lists doubts.", "r²SCAN+rVV10": -0.684, "r²SCAN": -0.69, "PBEsol": -0.568, "LDA": -0.508, "one-shot HSE06": -0.715}, {"member": "ZrO2", "note": "Its record lists doubts.", "r²SCAN+rVV10": -0.67, "r²SCAN": -0.663, "PBEsol": -0.548, "LDA": -0.507, "one-shot HSE06": -0.677}], "agreement": {"margin": 0.03, "all methods": {"on_each_member's_sign": {"agree": 2, "disagree": 0}, "on_each_pair's_order": {"agree": 0, "disagree": 0, "too_close_to_tell": 1}}, "r²SCAN against r²SCAN+rVV10": {"on_each_member's_sign": {"agree": 2, "disagree": 0}, "on_each_pair's_order": {"agree": 0, "disagree": 0, "too_close_to_tell": 1}, "mean_difference": 0.0005, "mean_absolute_difference_as_percent_of_the_mean_size": 1.0, "mean_absolute_difference_in_changes_between_members_as_percent_of_their_mean_size": null}, "PBEsol against r²SCAN+rVV10": {"on_each_member's_sign": {"agree": 2, "disagree": 0}, "on_each_pair's_order": {"agree": 0, "disagree": 0, "too_close_to_tell": 1}, "mean_difference": 0.119, "mean_absolute_difference_as_percent_of_the_mean_size": 17.6, "mean_absolute_difference_in_changes_between_members_as_percent_of_their_mean_size": null}, "LDA against r²SCAN+rVV10": {"on_each_member's_sign": {"agree": 2, "disagree": 0}, "on_each_pair's_order": {"agree": 0, "disagree": 0, "too_close_to_tell": 1}, "mean_difference": 0.17, "mean_absolute_difference_as_percent_of_the_mean_size": 25.0, "mean_absolute_difference_in_changes_between_members_as_percent_of_their_mean_size": null}, "one-shot HSE06 against r²SCAN+rVV10": {"on_each_member's_sign": {"agree": 2, "disagree": 0}, "on_each_pair's_order": {"agree": 0, "disagree": 0, "too_close_to_tell": 1}, "mean_difference": -0.019, "mean_absolute_difference_as_percent_of_the_mean_size": 2.8, "mean_absolute_difference_in_changes_between_members_as_percent_of_their_mean_size": null}}}, {"quantity": "the segregation energy from the middle to the second layer, in eV for each atom of the first-named dopant", "methods_and_checks": ["Single points, in VASP unless another code is named, on r²SCAN+rVV10 structures that the learned potential PET-MAD searched, at 0 K with static nuclei. One-shot HSE06 is HSE06's energy and levels on r²SCAN+rVV10's orbitals, without self-consistency. Each member is in the lowest form that was found to keep its phase and its dopants' depth, and their sites in those needn't be alike. r²SCAN+rVV10's segregation energies, against 4 estimated from annealed surfaces (Y in ZrO2 and Al2O3, Ca in MgO and Mg in Al2O3): 143% off on average (our mark is 50%), and 3 are too large in size; 4 of 4 have the right sign. This missed our marks. Their trends across dopants, and the solution energies, are unchecked. A search with twice the effort, from another seed, found a lower form, by over 0.05 eV a cell, in 3 of 35 of the dopants' depths that keep their phase. The largest gain was 1.05 eV a cell, or 70% of their mean solution energy."], "members": [{"member": "HfO2", "note": "Its record lists doubts.", "r²SCAN+rVV10": -0.545, "r²SCAN": -0.56, "PBEsol": -0.514, "LDA": -0.481, "one-shot HSE06": -0.601}, {"member": "ZrO2", "note": "Its record lists doubts.", "r²SCAN+rVV10": -0.531, "r²SCAN": -0.534, "PBEsol": -0.504, "LDA": -0.468, "one-shot HSE06": -0.567}], "agreement": {"margin": 0.03, "all methods": {"on_each_member's_sign": {"agree": 2, "disagree": 0}, "on_each_pair's_order": {"agree": 0, "disagree": 0, "too_close_to_tell": 1}}, "r²SCAN against r²SCAN+rVV10": {"on_each_member's_sign": {"agree": 2, "disagree": 0}, "on_each_pair's_order": {"agree": 0, "disagree": 0, "too_close_to_tell": 1}, "mean_difference": -0.009, "mean_absolute_difference_as_percent_of_the_mean_size": 1.7, "mean_absolute_difference_in_changes_between_members_as_percent_of_their_mean_size": null}, "PBEsol against r²SCAN+rVV10": {"on_each_member's_sign": {"agree": 2, "disagree": 0}, "on_each_pair's_order": {"agree": 0, "disagree": 0, "too_close_to_tell": 1}, "mean_difference": 0.029, "mean_absolute_difference_as_percent_of_the_mean_size": 5.4, "mean_absolute_difference_in_changes_between_members_as_percent_of_their_mean_size": null}, "LDA against r²SCAN+rVV10": {"on_each_member's_sign": {"agree": 2, "disagree": 0}, "on_each_pair's_order": {"agree": 0, "disagree": 0, "too_close_to_tell": 1}, "mean_difference": 0.0635, "mean_absolute_difference_as_percent_of_the_mean_size": 11.8, "mean_absolute_difference_in_changes_between_members_as_percent_of_their_mean_size": null}, "one-shot HSE06 against r²SCAN+rVV10": {"on_each_member's_sign": {"agree": 2, "disagree": 0}, "on_each_pair's_order": {"agree": 0, "disagree": 0, "too_close_to_tell": 1}, "mean_difference": -0.046, "mean_absolute_difference_as_percent_of_the_mean_size": 8.6, "mean_absolute_difference_in_changes_between_members_as_percent_of_their_mean_size": null}}}, {"quantity": "the segregation energy from the second to the top layer, in eV for each atom of the first-named dopant", "methods_and_checks": ["Single points, in VASP unless another code is named, on r²SCAN+rVV10 structures that the learned potential PET-MAD searched, at 0 K with static nuclei. One-shot HSE06 is HSE06's energy and levels on r²SCAN+rVV10's orbitals, without self-consistency. Each member is in the lowest form that was found to keep its phase and its dopants' depth, and their sites in those needn't be alike. r²SCAN+rVV10's segregation energies, against 4 estimated from annealed surfaces (Y in ZrO2 and Al2O3, Ca in MgO and Mg in Al2O3): 143% off on average (our mark is 50%), and 3 are too large in size; 4 of 4 have the right sign. This missed our marks. Their trends across dopants, and the solution energies, are unchecked. A search with twice the effort, from another seed, found a lower form, by over 0.05 eV a cell, in 3 of 35 of the dopants' depths that keep their phase. The largest gain was 1.05 eV a cell, or 70% of their mean solution energy."], "members": [{"member": "HfO2", "note": "Its record lists doubts.", "r²SCAN+rVV10": -0.139, "r²SCAN": -0.13, "PBEsol": -0.055, "LDA": -0.026, "one-shot HSE06": -0.114}, {"member": "ZrO2", "note": "Its record lists doubts.", "r²SCAN+rVV10": -0.139, "r²SCAN": -0.13, "PBEsol": -0.045, "LDA": -0.039, "one-shot HSE06": -0.11}], "agreement": {"margin": 0.03, "all methods": {"on_each_member's_sign": {"agree": 1, "disagree": 0, "too_close_to_tell": 1}, "on_each_pair's_order": {"agree": 0, "disagree": 0, "too_close_to_tell": 1}}, "r²SCAN against r²SCAN+rVV10": {"on_each_member's_sign": {"agree": 2, "disagree": 0}, "on_each_pair's_order": {"agree": 0, "disagree": 0, "too_close_to_tell": 1}, "mean_difference": 0.009, "mean_absolute_difference_as_percent_of_the_mean_size": 6.5, "mean_absolute_difference_in_changes_between_members_as_percent_of_their_mean_size": null}, "PBEsol against r²SCAN+rVV10": {"on_each_member's_sign": {"agree": 2, "disagree": 0}, "on_each_pair's_order": {"agree": 0, "disagree": 0, "too_close_to_tell": 1}, "mean_difference": 0.089, "mean_absolute_difference_as_percent_of_the_mean_size": 64.0, "mean_absolute_difference_in_changes_between_members_as_percent_of_their_mean_size": null}, "LDA against r²SCAN+rVV10": {"on_each_member's_sign": {"agree": 1, "disagree": 0, "too_close_to_tell": 1}, "on_each_pair's_order": {"agree": 0, "disagree": 0, "too_close_to_tell": 1}, "mean_difference": 0.107, "mean_absolute_difference_as_percent_of_the_mean_size": 76.6, "mean_absolute_difference_in_changes_between_members_as_percent_of_their_mean_size": null}, "one-shot HSE06 against r²SCAN+rVV10": {"on_each_member's_sign": {"agree": 2, "disagree": 0}, "on_each_pair's_order": {"agree": 0, "disagree": 0, "too_close_to_tell": 1}, "mean_difference": 0.027, "mean_absolute_difference_as_percent_of_the_mean_size": 19.4, "mean_absolute_difference_in_changes_between_members_as_percent_of_their_mean_size": null}}}, {"quantity": "the solution energy in the middle, against the dopants' and the host's own compounds, in eV for each atom of the first-named dopant", "methods_and_checks": ["Single points, in VASP unless another code is named, on r²SCAN+rVV10 structures that the learned potential PET-MAD searched, at 0 K with static nuclei. One-shot HSE06 is HSE06's energy and levels on r²SCAN+rVV10's orbitals, without self-consistency. Each member is in the lowest form that was found to keep its phase and its dopants' depth, and their sites in those needn't be alike. r²SCAN+rVV10's segregation energies, against 4 estimated from annealed surfaces (Y in ZrO2 and Al2O3, Ca in MgO and Mg in Al2O3): 143% off on average (our mark is 50%), and 3 are too large in size; 4 of 4 have the right sign. This missed our marks. Their trends across dopants, and the solution energies, are unchecked. A search with twice the effort, from another seed, found a lower form, by over 0.05 eV a cell, in 3 of 35 of the dopants' depths that keep their phase. The largest gain was 1.05 eV a cell, or 70% of their mean solution energy."], "members": [{"member": "HfO2", "note": "Its record lists doubts.", "r²SCAN+rVV10": 1.191, "r²SCAN": 1.099, "PBEsol": 1.045, "LDA": 1.155, "one-shot HSE06": 1.06}, {"member": "ZrO2", "note": "Its record lists doubts.", "r²SCAN+rVV10": 1.32, "r²SCAN": 1.221, "PBEsol": 1.141, "LDA": 1.279, "one-shot HSE06": 1.156}], "agreement": {"margin": 0.03, "all methods": {"on_each_member's_sign": {"agree": 2, "disagree": 0}, "on_each_pair's_order": {"agree": 1, "disagree": 0}}, "r²SCAN against r²SCAN+rVV10": {"on_each_member's_sign": {"agree": 2, "disagree": 0}, "on_each_pair's_order": {"agree": 1, "disagree": 0}, "mean_difference": -0.0955, "mean_absolute_difference_as_percent_of_the_mean_size": 7.6, "mean_absolute_difference_in_changes_between_members_as_percent_of_their_mean_size": 5.4}, "PBEsol against r²SCAN+rVV10": {"on_each_member's_sign": {"agree": 2, "disagree": 0}, "on_each_pair's_order": {"agree": 1, "disagree": 0}, "mean_difference": -0.163, "mean_absolute_difference_as_percent_of_the_mean_size": 12.9, "mean_absolute_difference_in_changes_between_members_as_percent_of_their_mean_size": 25.6}, "LDA against r²SCAN+rVV10": {"on_each_member's_sign": {"agree": 2, "disagree": 0}, "on_each_pair's_order": {"agree": 1, "disagree": 0}, "mean_difference": -0.0385, "mean_absolute_difference_as_percent_of_the_mean_size": 3.1, "mean_absolute_difference_in_changes_between_members_as_percent_of_their_mean_size": 3.9}, "one-shot HSE06 against r²SCAN+rVV10": {"on_each_member's_sign": {"agree": 2, "disagree": 0}, "on_each_pair's_order": {"agree": 1, "disagree": 0}, "mean_difference": -0.148, "mean_absolute_difference_as_percent_of_the_mean_size": 11.7, "mean_absolute_difference_in_changes_between_members_as_percent_of_their_mean_size": 25.6}}}, {"quantity": "the solution energy in the top layer, against the dopants' and the host's own compounds, in eV for each atom of the first-named dopant", "methods_and_checks": ["Single points, in VASP unless another code is named, on r²SCAN+rVV10 structures that the learned potential PET-MAD searched, at 0 K with static nuclei. One-shot HSE06 is HSE06's energy and levels on r²SCAN+rVV10's orbitals, without self-consistency. Each member is in the lowest form that was found to keep its phase and its dopants' depth, and their sites in those needn't be alike. r²SCAN+rVV10's segregation energies, against 4 estimated from annealed surfaces (Y in ZrO2 and Al2O3, Ca in MgO and Mg in Al2O3): 143% off on average (our mark is 50%), and 3 are too large in size; 4 of 4 have the right sign. This missed our marks. Their trends across dopants, and the solution energies, are unchecked. A search with twice the effort, from another seed, found a lower form, by over 0.05 eV a cell, in 3 of 35 of the dopants' depths that keep their phase. The largest gain was 1.05 eV a cell, or 70% of their mean solution energy."], "members": [{"member": "HfO2", "note": "Its record lists doubts.", "r²SCAN+rVV10": 0.507, "r²SCAN": 0.41, "PBEsol": 0.477, "LDA": 0.648, "one-shot HSE06": 0.345}, {"member": "ZrO2", "note": "Its record lists doubts.", "r²SCAN+rVV10": 0.65, "r²SCAN": 0.558, "PBEsol": 0.593, "LDA": 0.772, "one-shot HSE06": 0.479}], "agreement": {"margin": 0.03, "all methods": {"on_each_member's_sign": {"agree": 2, "disagree": 0}, "on_each_pair's_order": {"agree": 1, "disagree": 0}}, "r²SCAN against r²SCAN+rVV10": {"on_each_member's_sign": {"agree": 2, "disagree": 0}, "on_each_pair's_order": {"agree": 1, "disagree": 0}, "mean_difference": -0.0945, "mean_absolute_difference_as_percent_of_the_mean_size": 16.3, "mean_absolute_difference_in_changes_between_members_as_percent_of_their_mean_size": 3.5}, "PBEsol against r²SCAN+rVV10": {"on_each_member's_sign": {"agree": 2, "disagree": 0}, "on_each_pair's_order": {"agree": 1, "disagree": 0}, "mean_difference": -0.0435, "mean_absolute_difference_as_percent_of_the_mean_size": 7.5, "mean_absolute_difference_in_changes_between_members_as_percent_of_their_mean_size": 18.9}, "LDA against r²SCAN+rVV10": {"on_each_member's_sign": {"agree": 2, "disagree": 0}, "on_each_pair's_order": {"agree": 1, "disagree": 0}, "mean_difference": 0.132, "mean_absolute_difference_as_percent_of_the_mean_size": 22.7, "mean_absolute_difference_in_changes_between_members_as_percent_of_their_mean_size": 13.3}, "one-shot HSE06 against r²SCAN+rVV10": {"on_each_member's_sign": {"agree": 2, "disagree": 0}, "on_each_pair's_order": {"agree": 1, "disagree": 0}, "mean_difference": -0.167, "mean_absolute_difference_as_percent_of_the_mean_size": 28.8, "mean_absolute_difference_in_changes_between_members_as_percent_of_their_mean_size": 6.3}}}, {"quantity": "the change in the top's vacuum level over the bottom's, with the dopants in the top layer, in eV", "methods_and_checks": ["Single points, in VASP unless another code is named, on r²SCAN+rVV10 structures that the learned potential PET-MAD searched, at 0 K with static nuclei. One-shot HSE06 is HSE06's energy and levels on r²SCAN+rVV10's orbitals, without self-consistency. Each member is in the lowest form that was found to keep its phase and its dopants' depth, and their sites in those needn't be alike. It hasn't been checked against measurements. A search with twice the effort, from another seed, found a lower form, by over 0.05 eV a cell, in 3 of 35 of the dopants' depths that keep their phase. The largest gain was 1.05 eV a cell, or 70% of their mean solution energy. A doped film often has several nearly tied forms, and which is lowest can change the vacuum's step by 1 eV, or as much as its whole size."], "members": [{"member": "HfO2", "note": "Its record lists doubts.", "r²SCAN+rVV10": 0.13, "r²SCAN": 0.14, "PBEsol": 0.11, "LDA": 0.1}, {"member": "ZrO2", "note": "Its record lists doubts.", "r²SCAN+rVV10": 0.08, "r²SCAN": 0.08, "PBEsol": 0.06, "LDA": 0.06}], "agreement": {"margin": 0.05, "all methods": {"on_each_member's_sign": {"agree": 2, "disagree": 0}, "on_each_pair's_order": {"agree": 0, "disagree": 0, "too_close_to_tell": 1}}, "r²SCAN against r²SCAN+rVV10": {"on_each_member's_sign": {"agree": 2, "disagree": 0}, "on_each_pair's_order": {"agree": 0, "disagree": 0, "too_close_to_tell": 1}, "mean_difference": 0.005, "mean_absolute_difference_as_percent_of_the_mean_size": 4.8, "mean_absolute_difference_in_changes_between_members_as_percent_of_their_mean_size": null}, "PBEsol against r²SCAN+rVV10": {"on_each_member's_sign": {"agree": 2, "disagree": 0}, "on_each_pair's_order": {"agree": 0, "disagree": 0, "too_close_to_tell": 1}, "mean_difference": -0.02, "mean_absolute_difference_as_percent_of_the_mean_size": 19.0, "mean_absolute_difference_in_changes_between_members_as_percent_of_their_mean_size": null}, "LDA against r²SCAN+rVV10": {"on_each_member's_sign": {"agree": 2, "disagree": 0}, "on_each_pair's_order": {"agree": 0, "disagree": 0, "too_close_to_tell": 1}, "mean_difference": -0.025, "mean_absolute_difference_as_percent_of_the_mean_size": 23.8, "mean_absolute_difference_in_changes_between_members_as_percent_of_their_mean_size": null}}}]}